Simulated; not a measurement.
{"material": "PtTeSe on Mo₀.₂₅W₀.₇₅S₂", "family": "stacked monolayers of transition-metal dichalcogenides", "design": {"first": "Mo0.25W0.75S2", "second": "PtTeSe"}, "what": "The band offsets of one monolayer on another. The barrier for an electron is the second sheet's conduction edge less the first's, and for a hole the first's valence edge less the second's. Where a sheet's two faces are of different elements, the one named last faces the other sheet. A polar sheet's free structure may be given either way up. No sheet's stability was tested. Structures are Cartesian, in Å.", "method": "Each free sheet is relaxed in r²SCAN+rVV10 within its structure type, after a rough relaxation in PBEsol. Its band edges against the vacuum are HSE06's, with r²SCAN's shift by spin–orbit coupling. A slightly strained common cell, relaxed in r²SCAN+rVV10, adds the dipole that joining makes. It stands for a twisted or incommensurate stack, on which the spacing and binding depend. The sheets' mixing of states and screening of each other are left out, as are excitons, and an alloy is one ordered cell. All is in VASP, without spin polarisation.", "check_against_measurements": {"summary": "Five measured barriers for electrons, all between dichalcogenides of Mo, W or Pt, were missed by 0.07 eV on average, and the difference between two that share a sheet by 0.13 eV, against 0.29 for predicting no change. Three are differences of excitons' energies that neglect their binding, so are probably too small (Baranowski 2017, Catanzaro 2023, Zhao 2024), one is converted from a valence offset (Li 2021, with Goryca 2019's gaps), and the only one from tunnelling spectra was missed by 0.26 eV (Zhang 2025). No polar sheet, no sheet of Zr, Hf or Pd, and no gap or binding energy was checked.", "properties": {"barrier for electrons": {"bar": "missed, with only five measured junctions and four independent changes, where it asks for six of each (their error in a change was 0.13 eV, against 0.29 for predicting none)", "least_change_taken_as_resolved": "0.3 eV"}}, "failed": {"barrier for holes": "an error in a change of 1.12 eV, against a bar of 0.35 and 1.07 for predicting no change, mostly through three doubtful measurements among nine"}}, "first": {"name": "Mo0.25W0.75S2", "formula": "MoW3S8", "structure_type": "trigonal prisms, with the metals ordered in a 2×2 cell", "edges_against_the_facing_vacuum_eV": {"r2SCAN": {"valence": -5.96, "conduction": -4.065}, "HSE06": {"valence": -6.17, "conduction": -3.912}, "HSE06_with_spin_orbit_shift": {"valence": -5.996, "conduction": -3.948}}, "edges_in_this_cell's_zone": ["K", "K"], "gap_eV": 2.048, "least_direct_gap_eV": 2.048, "vacuum_rise_from_far_to_facing_side_eV": -0.0, "before_relaxing": {"symbols": ["S", "Mo", "S", "S", "W", "S", "S", "W", "S", "S", "W", "S"], "cell": [[6.3142, 0.0, 0.0], [-3.1571, 5.468258, 0.0], [0.0, 0.0, 17.153204]], "positions": [[-0.0, 1.822753, 7.0], [0.0, 0.0, 8.576602], [-0.0, 1.822753, 10.153204], [-1.57855, 4.556881, 7.0], [-1.57855, 2.734129, 8.576602], [-1.57855, 4.556881, 10.153204], [3.1571, 1.822753, 7.0], [3.1571, 0.0, 8.576602], [3.1571, 1.822753, 10.153204], [1.57855, 4.556881, 7.0], [1.57855, 2.734129, 8.576602], [1.57855, 4.556881, 10.153204]]}, "relaxed": {"symbols": ["S", "Mo", "S", "S", "W", "S", "S", "W", "S", "S", "W", "S"], "cell": [[6.348721, 0.0, 0.0], [-3.17436, 5.498154, 0.0], [0.0, 0.0, 17.122658]], "positions": [[-0.0, 1.835131, 7.0], [-0.0, 0.0, 8.561329], [-0.0, 1.835131, 10.122658], [-1.58509, 4.580588, 7.0], [-1.58176, 2.752206, 8.561329], [-1.58509, 4.580588, 10.122658], [3.17436, 1.832718, 7.002283], [-0.0, 5.491895, 8.561329], [3.17436, 1.832718, 10.120376], [1.58509, 4.580588, 7.0], [1.58176, 2.752206, 8.561329], [1.58509, 4.580588, 10.122658]]}}, "second": {"name": "PtTeSe", "formula": "PtTeSe", "structure_type": "octahedra, like CdI₂", "edges_against_the_facing_vacuum_eV": {"r2SCAN": {"valence": -5.848, "conduction": -4.722}, "HSE06": {"valence": -5.997, "conduction": -4.565}, "HSE06_with_spin_orbit_shift": {"valence": -5.727, "conduction": -4.596}}, "edges_in_this_cell's_zone": ["Γ", "0.82 Å⁻¹ from Γ"], "gap_eV": 1.131, "least_direct_gap_eV": 1.656, "vacuum_rise_from_far_to_facing_side_eV": 0.883, "before_relaxing": {"symbols": ["Se", "Pt", "Te"], "cell": [[3.6608, 0.0, 0.0], [-1.8304, 3.170346, 0.0], [0.0, 0.0, 17.188142]], "positions": [[-0.0, 2.113564, 7.0], [0.0, 0.0, 8.444454], [1.8304, 1.056782, 10.188142]]}, "relaxed": {"symbols": ["Se", "Pt", "Te"], "cell": [[3.832608, 0.0, 0.0], [-1.916304, 3.319136, 0.0], [0.0, 0.0, 16.727501]], "positions": [[-0.0, 2.212757, 7.0], [-0.0, 0.0, 8.309944], [1.916304, 1.106379, 9.727501]]}}, "alignment": "type I, with both carriers lowest in PtTeSe", "barriers_from_first_into_second_eV": {"electron": -0.585, "hole": -0.331}, "stack": {"principal_strains": [[-0.0027, -0.0027], [0.0027, 0.0027]], "spacing_A": 3.388, "rigid_binding_meV_per_A2": 16.11, "rise_of_second_sheet_by_the_dipole_eV": 0.063, "before_relaxing": {"symbols": ["S", "Mo", "S", "S", "W", "S", "S", "W", "S", "S", "W", "S", "S", "Mo", "S", "S", "W", "S", "S", "W", "S", "S", "W", "S", "S", "Mo", "S", "S", "W", "S", "S", "W", "S", "S", "W", "S", "S", "Mo", "S", "S", "W", "S", "S", "W", "S", "S", "W", "S", "S", "Mo", "S", "S", "W", "S", "S", "W", "S", "S", "W", "S", "S", "Mo", "S", "S", "W", "S", "S", "W", "S", "S", "W", "S", "S", "Mo", "S", "S", "W", "S", "S", "W", "S", "S", "W", "S", "Se", "Pt", "Te", "Se", "Pt", "Te", "Se", "Pt", "Te", "Se", "Pt", "Te", "Se", "Pt", "Te", "Se", "Pt", "Te", "Se", "Pt", "Te", "Se", "Pt", "Te", "Se", "Pt", "Te", "Se", "Pt", "Te", "Se", "Pt", "Te", "Se", "Pt", "Te", "Se", "Pt", "Te", "Se", "Pt", "Te", "Se", "Pt", "Te", "Se", "Pt", "Te", "Se", "Pt", "Te", "Se", "Pt", "Te", "Se", "Pt", "Te"], "cell": [[16.751606, 0.0, 0.0], [8.375803, 14.507317, 0.0], [0.0, 0.0, 23.189159]], "positions": [[15.556638, 11.051375, 7.0], [14.358519, 12.434843, 8.561329], [15.556638, 11.051375, 10.122658], [18.544057, 10.016503, 7.0], [17.347834, 11.392709, 8.561329], [18.544057, 10.016503, 10.122658], [13.161977, 8.980721, 7.002283], [17.944063, 8.294614, 8.561329], [13.161977, 8.980721, 10.120376], [16.154122, 7.946758, 7.0], [14.96292, 9.327312, 8.561329], [16.154122, 7.946758, 10.122658], [21.539354, 8.978901, 7.0], [20.341236, 10.362369, 8.561329], [21.539354, 8.978901, 10.122658], [7.775168, 7.944029, 7.0], [6.578945, 9.320235, 8.561329], [7.775168, 7.944029, 10.122658], [19.144693, 6.908247, 7.002283], [7.175174, 6.22214, 8.561329], [19.144693, 6.908247, 10.120376], [5.385233, 5.874284, 7.0], [4.194031, 7.254839, 8.561329], [5.385233, 5.874284, 10.122658], [10.770465, 6.906427, 7.0], [9.572346, 8.289895, 8.561329], [10.770465, 6.906427, 10.122658], [13.757884, 5.871555, 7.0], [12.561661, 7.247761, 8.561329], [13.757884, 5.871555, 10.122658], [8.375803, 4.835773, 7.002283], [13.15789, 4.149667, 8.561329], [8.375803, 4.835773, 10.120376], [11.367949, 3.80181, 7.0], [10.176747, 5.182365, 8.561329], [11.367949, 3.80181, 10.122658], [16.753181, 4.833953, 7.0], [15.555063, 6.217422, 8.561329], [16.753181, 4.833953, 10.122658], [2.988995, 3.799081, 7.0], [18.544378, 5.175287, 8.561329], [2.988995, 3.799081, 10.122658], [14.35852, 2.763299, 7.002283], [2.389001, 2.077193, 8.561329], [14.35852, 2.763299, 10.120376], [17.350666, 1.729336, 7.0], [16.159464, 3.109891, 8.561329], [17.350666, 1.729336, 10.122658], [5.984292, 2.761479, 7.0], [4.786173, 4.144948, 8.561329], [5.984292, 2.761479, 10.122658], [8.971711, 1.726607, 7.0], [7.775488, 3.102813, 8.561329], [8.971711, 1.726607, 10.122658], [3.58963, 0.690825, 7.002283], [8.371717, 0.004719, 8.561329], [3.58963, 0.690825, 10.120376], [14.957579, 14.16418, 7.0], [5.390574, 1.037417, 8.561329], [14.957579, 14.16418, 10.122658], [11.967008, 0.689006, 7.0], [10.76889, 2.072474, 8.561329], [11.967008, 0.689006, 10.122658], [23.33023, 14.16145, 7.0], [13.758205, 1.030339, 8.561329], [23.33023, 14.16145, 10.122658], [17.94815, 13.125668, 7.002283], [22.730236, 12.439562, 8.561329], [17.94815, 13.125668, 10.120376], [20.940295, 12.091706, 7.0], [19.749093, 13.47226, 8.561329], [20.940295, 12.091706, 10.122658], [9.573922, 13.123849, 7.0], [0.0, 0.0, 8.561329], [9.573922, 13.123849, 10.122658], [12.561341, 12.088976, 7.0], [11.365118, 13.465183, 8.561329], [12.561341, 12.088976, 10.122658], [7.17926, 11.053194, 7.002283], [11.961347, 10.367088, 8.561329], [7.17926, 11.053194, 10.120376], [10.171406, 10.019232, 7.0], [8.980204, 11.399786, 8.561329], [10.171406, 10.019232, 10.122658], [20.58826, 11.368631, 13.461658], [21.910755, 13.150231, 14.771602], [19.706596, 13.404745, 16.189159], [20.147428, 7.550916, 13.461658], [21.469923, 9.332516, 14.771602], [19.265764, 9.58703, 16.189159], [17.061606, 9.841545, 13.461658], [18.384101, 11.623145, 14.771602], [16.179942, 11.877659, 16.189159], [16.620774, 6.02383, 13.461658], [17.943269, 7.80543, 14.771602], [15.73911, 8.059944, 16.189159], [16.179943, 2.206115, 13.461658], [17.502438, 3.987715, 14.771602], [15.298279, 4.242229, 16.189159], [13.975784, 12.132174, 13.461658], [15.298279, 13.913774, 14.771602], [13.09412, 14.168288, 16.189159], [13.534952, 8.314459, 13.461658], [14.857447, 10.096059, 14.771602], [12.653288, 10.350573, 16.189159], [13.09412, 4.496744, 13.461658], [14.416615, 6.278344, 14.771602], [12.212457, 6.532858, 16.189159], [12.653289, 0.679029, 13.461658], [13.975784, 2.460629, 14.771602], [11.771625, 2.715143, 16.189159], [10.44913, 10.605088, 13.461658], [11.771625, 12.386688, 14.771602], [9.567466, 12.641202, 16.189159], [10.008298, 6.787373, 13.461658], [11.330793, 8.568973, 14.771602], [9.126634, 8.823487, 16.189159], [9.567467, 2.969658, 13.461658], [10.889962, 4.751258, 14.771602], [8.685803, 5.005772, 16.189159], [17.502438, 13.65926, 13.461658], [10.44913, 0.933543, 14.771602], [8.244971, 1.188057, 16.189159], [6.922476, 9.078002, 13.461658], [8.244971, 10.859602, 14.771602], [22.792418, 11.114116, 16.189159], [6.481644, 5.260287, 13.461658], [7.804139, 7.041887, 14.771602], [5.599981, 7.296401, 16.189159], [6.040813, 1.442572, 13.461658], [7.363308, 3.224172, 14.771602], [5.159149, 3.478686, 16.189159], [2.954991, 3.733201, 13.461658], [4.277486, 5.514801, 14.771602], [18.824933, 5.769315, 16.189159], [10.889962, 14.422803, 13.461658], [3.836654, 1.697086, 14.771602], [1.632495, 1.9516, 16.189159], [24.114914, 12.895717, 13.461658], [0.31, 0.17, 14.771602], [14.857447, 0.424514, 16.189159]]}, "relaxed": {"symbols": ["S", "Mo", "S", "S", "W", "S", "S", "W", "S", "S", "W", "S", "S", "Mo", "S", "S", "W", "S", "S", "W", "S", "S", "W", "S", "S", "Mo", "S", "S", "W", "S", "S", "W", "S", "S", "W", "S", "S", "Mo", "S", "S", "W", "S", "S", "W", "S", "S", "W", "S", "S", "Mo", "S", "S", "W", "S", "S", "W", "S", "S", "W", "S", "S", "Mo", "S", "S", "W", "S", "S", "W", "S", "S", "W", "S", "S", "Mo", "S", "S", "W", "S", "S", "W", "S", "S", "W", "S", "Se", "Pt", "Te", "Se", "Pt", "Te", "Se", "Pt", "Te", "Se", "Pt", "Te", "Se", "Pt", "Te", "Se", "Pt", "Te", "Se", "Pt", "Te", "Se", "Pt", "Te", "Se", "Pt", "Te", "Se", "Pt", "Te", "Se", "Pt", "Te", "Se", "Pt", "Te", "Se", "Pt", "Te", "Se", "Pt", "Te", "Se", "Pt", "Te", "Se", "Pt", "Te", "Se", "Pt", "Te", "Se", "Pt", "Te", "Se", "Pt", "Te"], "cell": [[16.751606, 0.0, 0.0], [8.375803, 14.507317, 0.0], [0.0, 0.0, 23.238777]], "positions": [[15.556321, 11.051673, 7.004044], [14.357766, 12.434657, 8.569985], [15.556139, 11.052164, 10.13669], [18.544692, 10.01581, 7.00368], [17.347959, 11.391049, 8.567757], [18.547652, 10.017234, 10.13494], [13.16302, 8.981118, 7.003607], [17.943644, 8.294824, 8.570012], [13.158724, 8.983707, 10.12347], [16.153917, 7.946675, 7.004339], [14.963168, 9.32779, 8.568959], [16.153135, 7.946633, 10.137289], [21.539697, 8.979441, 7.004107], [20.342358, 10.362998, 8.568094], [21.539516, 8.979774, 10.138727], [7.774264, 7.943924, 7.003689], [6.578744, 9.319956, 8.570315], [7.776766, 7.942169, 10.134796], [19.14429, 6.909571, 7.005035], [7.174344, 6.221755, 8.57011], [19.142589, 6.906095, 10.129366], [5.385075, 5.874682, 7.002771], [4.192915, 7.256021, 8.567629], [5.380313, 5.876262, 10.13276], [10.770525, 6.905918, 7.001162], [9.57205, 8.288055, 8.564087], [10.775902, 6.908462, 10.12608], [13.759089, 5.871017, 7.003268], [12.563388, 7.248392, 8.564225], [13.759534, 5.874116, 10.135669], [8.375769, 4.83561, 7.009012], [13.158515, 4.150496, 8.57038], [8.376769, 4.836467, 10.134778], [11.368659, 3.80207, 7.004179], [10.177584, 5.182271, 8.569382], [11.368861, 3.801768, 10.136807], [16.753119, 4.832325, 7.00415], [15.555794, 6.217143, 8.569357], [16.753833, 4.828269, 10.132443], [2.99, 3.798709, 7.0], [18.544286, 5.174982, 8.564766], [2.991007, 3.799281, 10.119906], [14.358127, 2.762966, 7.006842], [2.389721, 2.076215, 8.565212], [14.356675, 2.763091, 10.135765], [17.350506, 1.72759, 7.002992], [16.159205, 3.106994, 8.568868], [17.354354, 1.727191, 10.132874], [5.98474, 2.761094, 7.003411], [4.787004, 4.145959, 8.56436], [5.982835, 2.7645, 10.133314], [8.971583, 1.726765, 7.003052], [7.775753, 3.102447, 8.570395], [8.97094, 1.722266, 10.133667], [3.590136, 0.690786, 7.005623], [8.371262, 0.003569, 8.566528], [3.593427, 0.693982, 10.131477], [14.957158, 14.163558, 7.00393], [5.392022, 1.037395, 8.569133], [14.958444, 14.162561, 10.13824], [11.96661, 0.69096, 7.001296], [10.76726, 2.07347, 8.566696], [11.961717, 0.690768, 10.125055], [23.331279, 14.162514, 7.003579], [13.757541, 1.031065, 8.568226], [23.328856, 14.164789, 10.1352], [17.947006, 13.124747, 7.003498], [22.732701, 12.44088, 8.568235], [17.950414, 13.122805, 10.122604], [20.941819, 12.092589, 7.002893], [19.748885, 13.473202, 8.563033], [20.942278, 12.096146, 10.127159], [9.572963, 13.124399, 7.004189], [6.4e-05, -0.000392, 8.569543], [9.572841, 13.123138, 10.137446], [12.559846, 12.089863, 7.00475], [11.363911, 13.466598, 8.570095], [12.5571, 12.089194, 10.135011], [7.179827, 11.052944, 7.006372], [11.95942, 10.367226, 8.565084], [7.179609, 11.051438, 10.1344], [10.169821, 10.018693, 7.001267], [8.979444, 11.399776, 8.568662], [10.168713, 10.013336, 10.124673], [20.586198, 11.362442, 13.522688], [21.911828, 13.149894, 14.823017], [19.706559, 13.404422, 16.235684], [20.152999, 7.554496, 13.518429], [21.469847, 9.332376, 14.825872], [19.265654, 9.587283, 16.236318], [17.058372, 9.841392, 13.515262], [18.384046, 11.622259, 14.822963], [16.179604, 11.877208, 16.236895], [16.620512, 6.02729, 13.51872], [17.942751, 7.805595, 14.820859], [15.739874, 8.059848, 16.235385], [16.175337, 2.208165, 13.518159], [17.501723, 3.988038, 14.823967], [15.298224, 4.241576, 16.238543], [13.977947, 12.133351, 13.516926], [15.297607, 13.913786, 14.825622], [13.09407, 14.168937, 16.238777], [13.5383, 8.307533, 13.523279], [14.857967, 10.095928, 14.82237], [12.652944, 10.350566, 16.23629], [13.094515, 4.494943, 13.516217], [14.415993, 6.277928, 14.825214], [12.212854, 6.533262, 16.236932], [12.659717, 0.678927, 13.523101], [13.976369, 2.460773, 14.8254], [11.771386, 2.716224, 16.237133], [10.452825, 10.611393, 13.523624], [11.771994, 12.387265, 14.824486], [9.567159, 12.641716, 16.235501], [10.001394, 6.787253, 13.522808], [11.331078, 8.568704, 14.823355], [9.126809, 8.823329, 16.236083], [9.5694, 2.973065, 13.517685], [10.889934, 4.750842, 14.822985], [8.685173, 5.005643, 16.235256], [17.497558, 13.664145, 13.524007], [10.448502, 0.933822, 14.823499], [8.245375, 1.187923, 16.236437], [6.919969, 9.079965, 13.516822], [8.24443, 10.860459, 14.823021], [22.793705, 11.114423, 16.237745], [6.483447, 5.258225, 13.518378], [7.80383, 7.042511, 14.823638], [5.599472, 7.296122, 16.238238], [6.041648, 1.437946, 13.516946], [7.363065, 3.224452, 14.821673], [5.159529, 3.478608, 16.236046], [2.954514, 3.732358, 13.528668], [4.277823, 5.515249, 14.824484], [18.824354, 5.76998, 16.235925], [10.88801, 14.421759, 13.51773], [3.836939, 1.696519, 14.823744], [1.632602, 1.951186, 16.23579], [24.116696, 12.89311, 13.516965], [0.310086, 0.169534, 14.821859], [14.856797, 0.424096, 16.236209]]}}, "run_times": ["r²SCAN+rVV10 relaxation of a free sheet in VASP, on 5×5 k-points (12 atoms): 1,694 s on 16 vCPUs (AMD EPYC).", "r²SCAN and HSE06 bands of a free sheet in VASP, on 6×6 k-points (12 atoms): 238 s on 60 vCPUs (Intel Xeon).", "r²SCAN bands of a free sheet with spin–orbit coupling in VASP, on 6×6 k-points (12 atoms): 165 s on 60 vCPUs (Intel Xeon).", "r²SCAN+rVV10 relaxation of a free sheet in VASP, on 8×8 k-points (3 atoms): 278 s on 16 vCPUs (AMD EPYC).", "r²SCAN and HSE06 bands of a free sheet in VASP, on 12×12 k-points (3 atoms): 87 s on 16 vCPUs (Intel Xeon).", "r²SCAN bands of a free sheet with spin–orbit coupling in VASP, on 24×24 k-points (3 atoms): 518 s on 16 vCPUs (AMD EPYC).", "r²SCAN+rVV10 search for the stack's spacing in VASP, on 2×2 k-points (141 atoms): 6,032 s on 60 vCPUs (AMD EPYC).", "r²SCAN+rVV10 relaxation of the stack in VASP, on 2×2 k-points (141 atoms): 5,230 s on 60 vCPUs (AMD EPYC).", "r²SCAN+rVV10 energy and dipole of the stack in VASP, on 2×2 k-points (141 atoms): 4,633 s on 60 vCPUs (AMD EPYC).", "r²SCAN+rVV10 energy and dipole of the stack's lower sheet in VASP, on 2×2 k-points (84 atoms): 2,081 s on 60 vCPUs (AMD EPYC).", "r²SCAN+rVV10 energy and dipole of the stack's upper sheet in VASP, on 2×2 k-points (57 atoms): 901 s on 60 vCPUs (AMD EPYC)."]}